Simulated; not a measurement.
{"formula": "Mn2(CO3)3", "space_group": "P1", "property": "relaxed structure and formation energy", "method": {"name": "r²SCAN+U (U = 1.7 eV on Mn)", "program": "dft", "known_error": "On oxides and halides with a U in our tests, it missed measured formation enthalpies by 0.03 eV per atom and volumes by 1% on average. Its competing phases and elements may have used any of our builds. Put on one zero, their energies agreed within 0.13 meV per atom in nine of ten, but about one magnetic run in fifty ended in another state."}, "notes": ["DFT took every step of the relaxation. No distortion of lower symmetry was looked for, except any that an order of spins or orbitals brings, so the crystal may be unstable against one.", "The hull is built from a list of measured and predicted phases of these elements, in the same method. Most of those were relaxed by a learned potential and then loosely by DFT, which in a few left the potential's cell as it was.", "The energies of the metals with a U, and of O₂, F₂ and Cl₂, each have a shift that is fitted to measured formation enthalpies.", "A label such as Mn1 counts that element's sites, in the structure's order.", "The formation energy is relative to Mn's fitted energy, graphite and O₂'s fitted energy.", "Its gap is called direct or indirect in the zone of the magnetic cell, which is twice as large as the crystal's primitive cell and folds its bands.", "In our tests on oxides, the gap in r²SCAN with a U missed measured ones by 0.5 eV on average, and was about as often too wide as too narrow.", "r²SCAN+U can choose the wrong magnetic order, or give one to a crystal that really has none."], "caution": "Some of these results are doubtful; see the notes after them.", "values": {"formation_energy_eV_per_atom": -1.613, "energy_above_hull_meV_per_atom": 70, "band_gap_eV": 0.9, "gap_is_direct": false, "least_direct_gap_eV": 0.93, "density_g_per_cm3": 2.66, "volume_Å3_per_atom": 12.93, "magnetic_order": "antiferromagnetic", "kind_of_order_is_decided_in_this_method": true, "net_moment_μB_per_formula_unit": 0.0, "dimensions_of_bonding": 3, "is_polar": true, "nearest_neighbours_Å": {"C–O": 1.25, "Mn–O": 1.89}, "neighbours": {"Mn1 and Mn2": "6 O (5 at 1.89 to 2.12 and 1 at 2.37 to 2.58 Å)", "Mn3 and Mn4": "6 O (4 at 1.89 to 1.97 and 2 at 2.29 to 2.54 Å)", "C1, C2, C3, C4, C5 and C6": "3 O at 1.25 to 1.32 Å", "O1, O5, O6, O7, O8, O9, O10, O11, O13, O14, O15 and O16": "1 C at 1.25 to 1.29 Å and 1 Mn at 1.89 to 2.09 Å (C–O–Mn 90 to 144°)", "O2, O3, O12 and O18": "1 C at 1.27 to 1.30 Å and 2 Mn (1 at 1.92 to 2.05 and 1 at 2.36 to 2.58 Å)", "O4 and O17": "1 C at 1.28 to 1.32 Å and 2 Mn at 2.05 to 2.37 Å"}, "shortest_distances_of_other_pairs_Å": {"Mn–C": 2.36, "Mn–Mn": 3.68}, "lowest_mixture_of_other_formulas": [{"formula": "CO2", "space_group": "Pa-3", "share_of_atoms": 0.429, "formation_energy_eV_per_atom": -1.463, "structure_is_from": "the Materials Project"}, {"formula": "MnCO3", "space_group": "R-3c", "share_of_atoms": 0.357, "formation_energy_eV_per_atom": -1.855, "structure_is_from": "the Materials Project"}, {"formula": "MnO2", "space_group": "P4_2/mnm", "share_of_atoms": 0.214, "formation_energy_eV_per_atom": -1.836, "structure_is_from": "the Materials Project"}], "energy_above_that_mixture_meV_per_atom": 70}, "structure": {"cell": {"a": 7.558, "b": 7.527, "c": 7.578, "alpha": 105.7, "beta": 107.65, "gamma": 106.72}, "sites": [["Mn", "1a", 0, 0, 0], ["Mn", "1a", 0.0531, 0.5209, 0.3805], ["Mn", "1a", 0.3933, 0.0662, 0.5427], ["Mn", "1a", 0.5145, 0.3849, 0.0631], ["C", "1a", 0.1368, 0.9335, 0.7486], ["C", "1a", 0.3191, 0.4298, 0.6804], ["C", "1a", 0.4176, 0.6775, 0.3222], ["C", "1a", 0.6785, 0.3168, 0.4277], ["C", "1a", 0.7568, 0.1692, 0.9542], ["C", "1a", 0.9371, 0.7698, 0.1555], ["O", "1a", 0.0013, 0.7947, 0.7526], ["O", "1a", 0.1225, 0.8925, 0.2062], ["O", "1a", 0.1982, 0.8982, 0.6067], ["O", "1a", 0.208, 0.1126, 0.8945], ["O", "1a", 0.261, 0.5564, 0.625], ["O", "1a", 0.2364, 0.5419, 0.2565], ["O", "1a", 0.268, 0.2542, 0.5482], ["O", "1a", 0.4265, 0.4887, 0.8673], ["O", "1a", 0.4795, 0.857, 0.4443], ["O", "1a", 0.5379, 0.2632, 0.2527], ["O", "1a", 0.5423, 0.6273, 0.2605], ["O", "1a", 0.5989, 0.2089, 0.8923], ["O", "1a", 0.6313, 0.2556, 0.5551], ["O", "1a", 0.8027, 0.808, 0.0395], ["O", "1a", 0.7905, 0.0512, 0.8245], ["O", "1a", 0.8633, 0.4275, 0.4855], ["O", "1a", 0.8789, 0.2361, 0.1385], ["O", "1a", 0.8858, 0.6219, 0.2053]], "relaxed_in": "r²SCAN+U (U = 1.7 eV on Mn)", "before_relaxation": {"source": "a calculated one from the Materials Project", "space_group": "P1", "cell": {"a": 7.652, "b": 7.673, "c": 7.688, "alpha": 106.69, "beta": 107.34, "gamma": 106.53}, "sites": [["Mn", "1a", 0, 0, 0], ["Mn", "1a", 0.0188, 0.5047, 0.3615], ["Mn", "1a", 0.364, 0.0254, 0.4984], ["Mn", "1a", 0.4839, 0.3582, 0.0117], ["C", "1a", 0.1293, 0.9266, 0.7277], ["C", "1a", 0.2874, 0.3833, 0.6279], ["C", "1a", 0.3816, 0.636, 0.2895], ["C", "1a", 0.6263, 0.2942, 0.3754], ["C", "1a", 0.7384, 0.1392, 0.9315], ["C", "1a", 0.9192, 0.7414, 0.1241], ["O", "1a", 0.0247, 0.7999, 0.7718], ["O", "1a", 0.1075, 0.8594, 0.1772], ["O", "1a", 0.1659, 0.8635, 0.57], ["O", "1a", 0.1923, 0.1154, 0.8395], ["O", "1a", 0.1947, 0.4952, 0.5979], ["O", "1a", 0.2089, 0.4964, 0.2392], ["O", "1a", 0.2354, 0.213, 0.4858], ["O", "1a", 0.4331, 0.4506, 0.7995], ["O", "1a", 0.4523, 0.8083, 0.4318], ["O", "1a", 0.4804, 0.2391, 0.2033], ["O", "1a", 0.4899, 0.5999, 0.1954], ["O", "1a", 0.5799, 0.1693, 0.8579], ["O", "1a", 0.5973, 0.2028, 0.4874], ["O", "1a", 0.7884, 0.7883, 0.024], ["O", "1a", 0.7955, 0.0378, 0.8105], ["O", "1a", 0.7958, 0.4387, 0.4406], ["O", "1a", 0.8457, 0.1991, 0.1197], ["O", "1a", 0.8655, 0.5869, 0.1626]]}}, "notes_on_the_results": {"notes": ["The crystal's relaxation moved far from the starting structure.", "Through its 6 O, Mn1 shares edges with 3 C, and corners with 3 Mn (Mn–O–Mn 127 to 131°). Through their 6 O, Mn2 to Mn4 each share corners with 3 Mn (Mn–O–Mn 109 to 131°) and 6 C. Through their 3 O, C1, C5 and C6 each share an edge with 1 Mn, and corners with 3 Mn. Through their 3 O, C2 to C4 each share corners with 3 Mn.", "No other structure of this formula was found to lie lower.", "Occupations of the d shells' natural orbitals, out of 1 for each spin, with U = 1.7 eV on Mn: Mn1, majority 1.00 × 2, 0.99, 0.98, 0.52 and minority 0.23, 0.15, 0.06, 0.05, 0.04; Mn3, majority 0.99 × 3, 0.98, 0.48 and minority 0.23, 0.10, 0.09, 0.05 × 2; Mn4, majority 0.99 × 3, 0.98, 0.47 and minority 0.24, 0.10, 0.08, 0.06, 0.05; Mn2, majority 0.99 × 3, 0.98, 0.47 and minority 0.23, 0.11, 0.08, 0.06, 0.05.", "The electrons with a U may settle in several states, and this is the lowest that a search found in this cell."]}, "run_times": {"relaxation_and_ground_state": ["The learned potential PET-OMat, first guess at the structure, which DFT may not use (28 atoms): 18 s on 4 vCPUs (AMD EPYC).", "r²SCAN+U single point, 99 runs (spin-polarised): from 13 s (56 atoms, 8 k-points, light settings) to 2.2 min (56 atoms, 64 k-points) on 16 vCPUs, summing to 56 min.", "r²SCAN+U search for the lowest filling of the orbitals, 2 runs (28 atoms, 8 k-points, spin-polarised, light settings): 54 to 57 s each on 4 vCPUs (AMD EPYC).", "r²SCAN+U search for the lowest filling of the orbitals, 2 runs (56 atoms, 4 k-points, spin-polarised, light settings): 22 to 24 s each on 16 vCPUs (AMD EPYC).", "r²SCAN+U relaxation, 7 runs (spin-polarised): from 58 s (56 atoms, 18 k-points, 7 steps) to 2.1 min (56 atoms, 32 k-points, 6 steps) on 16 vCPUs (AMD EPYC), summing to 10 min.", "r²SCAN+U single point with band energies, 3 runs (56 atoms, 64 k-points, spin-polarised): from 2.1 min (bands at 15 k-points) to 4.3 min (bands at 115 k-points) on 16 vCPUs (AMD EPYC), summing to 9.9 min.", "Together these used 21 vCPU-hours."]}}